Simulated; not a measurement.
{"formula": "Ba4Bi3O10", "space_group": "I4/mmm", "property": "surface energy and work function", "of": {"face": "(0 0 1)", "termination": "O, with Ba at 0.30 Å beneath it as cut"}, "method": {"name": "r²SCAN on a slab", "program": "dft", "known_error": "In our r²SCAN tests, work functions were 0.2 eV too low on average and up to 0.7 (37 faces of 16 crystals), and five elements' mean surface energies within 21% of measurement; compounds' are untested."}, "notes": ["The surface stress is rough: in our test on one face of a metal, it went from 0.8 to 1.9 N/m with the mesh and the thickness.", "The cut breaks 10.5 Ba–O (2.54 Å) bonds per nm², for the two new faces together.", "The slab is bare and stoichiometric. A learned potential (PET-OMat) chose its cut and starting positions, from which r²SCAN relaxed it. A reconstruction may have been missed, and no other thickness was tried.", "The values leave out spin–orbit coupling."], "caution": "The crystal's structure or ground state is in some doubt; see the notes after the results.", "structure": {"cell": {"a": 4.373, "c": 30.909}, "sites": [["Ba", "4e", 0, 0, 0.296], ["Ba", "4e", 0, 0, 0.4306], ["Bi", "2a", 0, 0, 0], ["Bi", "4e", 0, 0, 0.1427], ["O", "4c", 0, 0.5, 0], ["O", "4e", 0, 0, 0.0706], ["O", "4e", 0, 0, 0.2138], ["O", "8g", 0, 0.5, 0.1414]], "relaxed_in": "r²SCAN", "starting_structure": "a calculated one from the Alexandria database", "slab": {"atoms": 17, "thickness_A": 15.5, "surface_cell": {"a": 4.37, "b": 4.37, "gamma": 90.0}}}, "values": {"surface_energy_J_per_m2": 0.66, "work_function_eV": 2.47, "tensile_surface_stress_averaged_over_directions_N_per_m": 0.9, "outer_atoms_move_out_from_slab_middle_A": {"O": -0.04}}, "ground_state": {"method": "r²SCAN", "program": "dft", "energy_above_hull_meV_per_atom": 22, "magnetic_order": "none"}, "notes_on_the_results": {"notes": ["The remaining notes are on the crystal's structure and ground state.", "Another structure of this formula, one built by analogy with a form of Ba₄Sn₃O₁₀, in space group P-1, lies 22 meV per atom below the crystal.", "By the formula's charges, its Bi has a partly filled s shell, so in the real crystal those ions may split into two valences and open a gap. In our tests BaBiO₃, SrBiO₃ and BiO₂ were metals with one Bi site, but had gaps in lower forms with two."]}, "run_times": {"this_property": ["The learned potential PET-OMat, first guess at the structure, which DFT may not use (17 atoms): 8 s on 4 vCPUs (AMD EPYC).", "The learned potential PET-OMat, screening and relaxations of candidate slabs, 5 runs: from 92 s (at most 112 atoms, 1 face) to 8.3 min (at most 112 atoms, 13 faces) on 16 vCPUs (AMD EPYC), summing to 24 min.", "r²SCAN relaxation in a fixed cell, 5 runs (cell with vacuum): from 21 s (17 atoms, 81 k-points, 5 steps) to 9.0 min (51 atoms, 27 k-points, 10 steps) on 16 vCPUs, summing to 22 min.", "r²SCAN single point, 9 runs: from 15 s (17 atoms, 169 k-points, cell with vacuum) to 11 min (34 atoms, 494 k-points) on 16 vCPUs (Intel Xeon), summing to 44 min.", "Together these used 24 vCPU-hours.", "These runs were for 5 cuts of its faces together."]}}